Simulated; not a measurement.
{"formula": "NaMgNpCl6", "space_group": "P-31c", "property": "Mössbauer parameters", "of": {"nucleus": "237Np"}, "method": {"name": "r²SCAN", "program": "dft", "known_error": "In our tests its isomer shifts missed 6 measured ones by 6 mm/s on average, of a range of 92."}, "notes": ["The parameters are for atoms at rest. They are calculated with harder PAW data than usual. Velocities are for the γ ray of 59.54 keV. They are calculated without the U, on the structure and in the magnetic order that r²SCAN+U gave. The coupling is eQVzz, for the ground level's tabulated quadrupole moment Q of +3886 mb (Stone, IAEA, INDC(NDS)-0833, 2021).", "The isomer shift is against NpAl₂, from the density at the nucleus by a straight line that is fitted to the measured shifts of 6 sites. So few sites, of which only one is in a metal, make the known error itself unsure. The one of Np(VI) was missed by 16 mm/s when it was left out of the fit. We haven't compared this nucleus's calculated couplings with measured ones.", "Spin–orbit coupling is left out, which can move the gradients at and beside Np. In our tests it moved some heavy elements' by next to nothing, and Bi's in Bi₂Se₃ by over half.", "The gradients are those of the magnetic state, whose order, uneven filling of the orbitals or slight distortion can give a site a gradient or an asymmetry that the structure's symmetry forbids.", "The remaining notes are on the crystal's structure and ground state.", "The ground state's moments on neptunium are the spins alone, without the orbital moments that spin–orbit coupling brings. The real moments on neptunium, and their order, may be quite different, or they may vanish.", "With spin–orbit coupling a gap in r²SCAN+U is usually too narrow, so it needn't be nearer the real one than the gap without.", "r²SCAN+U can choose the wrong magnetic order, or give one to a crystal that really has none."], "caution": "The crystal's structure or ground state is in some doubt; see the notes after the results.", "structure": {"cell": {"a": 6.811, "c": 12.037}, "sites": [["Na", "2b", 0, 0, 0], ["Mg", "2c", "1/3", "2/3", 0.25], ["Np", "2d", "2/3", "1/3", 0.25], ["Cl", "12i", 0.0282, 0.3642, 0.1313]], "relaxed_in": "r²SCAN+U (U = 1 eV on Np)", "starting_structure": "a calculated one from the Alexandria database"}, "values": {"sites": {"Np": {"isomer_shift_mm_per_s": 30, "quadrupole_coupling_mm_per_s": null}}}, "ground_state": {"method": "r²SCAN+U", "program": "dft", "energy_above_hull_meV_per_atom": 50, "magnetic_order": "ferromagnetic", "kind_of_order_is_decided_in_this_method": false}, "notes_on_the_results": {"notes": ["At Np the calculation gives a quadrupole coupling eQVzz of +41.11 mm/s, from Vzz = +21.0 along c and η = 0, with Vzz in 10²¹ V/m².", "No quadrupole coupling is given as a value, since the f shell may be partly filled, and this calculation can't be relied on for which of its orbitals are filled.", "No hyperfine field is given, since at Np it usually comes mostly from the 5f electrons' orbital moment, which needs spin–orbit coupling.", "The remaining notes are on the crystal's structure and ground state.", "The magnetic order is undecided, since the lowest states are too close to rank with confidence.", "The electrons with a U may settle in several states, and this is the lowest that a search found in this cell."]}, "run_times": {"this_property": ["r²SCAN single point (18 atoms, 32 k-points, spin-polarised): 59 s on 4 vCPUs (Intel Xeon).", "r²SCAN single point (18 atoms, 75 k-points, spin-polarised): 28 s on 16 vCPUs (Intel Xeon).", "r²SCAN single point with electric field gradients (18 atoms, 75 k-points, spin-polarised, 800 eV cutoff): 80 s on 16 vCPUs (Intel Xeon).", "Together these used 33 vCPU-minutes."]}}